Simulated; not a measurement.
{"formula": "AgInZrTe3", "space_group": "P2_1/m", "property": "effective masses", "method": {"name": "r²SCAN+rVV10 without spin–orbit coupling or phonons, as the bare bands' conductivity masses, averaged over each edge's carriers at 300 K", "program": "The DFT code and BoltzTraP2 26.3.1", "known_error": "Our tests don't cover masses that fail their checks, or that are from a gap under 0.1 eV."}, "notes": ["The remaining notes are on the crystal's structure and ground state.", "r²SCAN+rVV10 puts Cu's and Ag's filled d levels too high, so such a compound's gap is typically 0.6 to 1.1 eV too narrow, and can close."], "caution": "Some of these results are doubtful; see the notes after them.", "values": {"electron_mass_mₑ": null, "hole_mass_mₑ": null}, "structure": {"cell": {"a": 8.839, "b": 4.147, "c": 10.005, "beta": 107.73}, "sites": [["Ag", "2e", 0.0787, 0.25, 0.0968], ["In", "2e", 0.2242, 0.25, 0.7583], ["Zr", "2e", 0.6932, 0.25, 0.672], ["Te", "2e", 0.096, 0.25, 0.3766], ["Te", "2e", 0.5526, 0.25, 0.3589], ["Te", "2e", 0.7337, 0.25, 0.9659]], "relaxed_in": "r²SCAN+rVV10", "starting_structure": "a calculated one from the Alexandria database"}, "ground_state": {"method": "r²SCAN+rVV10", "program": "dft", "energy_above_hull_meV_per_atom": 66, "magnetic_order": "none"}, "notes_on_the_results": {"notes": ["Carrier masses, by BoltzTraP2 on the DFT code's bands in r²SCAN+rVV10 without spin–orbit coupling, whose gap is 0.07 eV. They are averaged over the carriers in all of a band edge's valleys at 300 K, with one relaxation time. Below, k is in the reciprocal axes of the conventional cell. The figures in these notes are only a guide, and aren't given as values.", "Electrons, whose edge lies at a point near k = (0.34, 0, −0.04): 0.45 mₑ along b, 1.79 at 19° from [10−1] and 4.38 at 11° from [101], with a harmonic mean of 0.99. Their density-of-states mass, with all bands and valleys, is 2.67 mₑ. At the edge's own wavevector, the next band lies 0.19 eV higher. Among the states within 0.1 eV of the edge, that vertical distance falls to about 0.05 eV.", "Holes, whose edge lies at a point near k = (0.5, 0.05, −0.5): 0.37 mₑ along b, 0.38 at 6° from [101] and 0.68 along [10−1], with a harmonic mean of 0.44. Their density-of-states mass, with all bands and valleys, is 0.71 mₑ. At the edge's own wavevector, the next band lies 0.61 eV lower. Among the states within 0.1 eV of the edge, that vertical distance falls to about 0.45 eV.", "With a gap under 0.1 eV the masses are unsure, since a slight error in the levels could close it, or change a light mass greatly."]}, "run_times": {"this_property": ["r²SCAN+rVV10 single point with band energies, 6 runs (12 atoms, 60 k-points): from 16 s (bands at 52 k-points) to 70 s (bands at 320 k-points) on 16 vCPUs (AMD EPYC), summing to 3.2 min.", "r²SCAN+rVV10 single point with band energies (12 atoms, 60 k-points, bands at 2 k-points): 17 s on 4 vCPUs (AMD EPYC).", "BoltzTraP2, band interpolation and Boltzmann transport (12 atoms, 3 bands, 797 irreducible k-points): 30 s on 4 vCPUs (AMD EPYC).", "Together these used 54 vCPU-minutes."]}}